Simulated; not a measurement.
{"formula": "K2NiF5", "space_group": "P4/mmm", "property": "effective masses", "method": {"name": "r²SCAN+U without spin–orbit coupling or phonons, as the bare bands' conductivity masses, averaged over each edge's carriers at 300 K", "program": "The DFT code and BoltzTraP2 26.3.1"}, "notes": ["A carrier's mass is the harmonic mean over directions.", "The distance to the next band is the least at one k-point, among the states within 0.1 eV of the edge.", "The moments are held in their order, which a real crystal may have lost at 300 K. Another order, even of nearly the same energy, can halve or double a heavy mass.", "Values are capped at 50 mₑ. A heavier mass is only rough, and the interpolation's noise can make it far too light.", "These masses can depend strongly on the U, and with the same U two codes differed by a quarter in one of our tests. Real carriers in such a crystal may hop as small polarons, which are left out.", "The remaining notes are on the crystal's structure and ground state.", "In our tests on five chlorides and bromides, the gap in r²SCAN with a U was up to 1.5 eV too narrow. We have tested no fluoride, whose gap may be several eV too narrow.", "r²SCAN+U can choose the wrong magnetic order, or give one to a crystal that really has none."], "caution": "Some of these results are doubtful; see the notes after them.", "structure": {"cell": {"a": 5.714, "c": 3.937}, "sites": [["K", "2e", 0, 0.5, 0.5], ["Ni", "1a", 0, 0, 0], ["F", "1b", 0, 0, 0.5], ["F", "4j", 0.2246, 0.2246, 0]], "relaxed_in": "r²SCAN+U (U = 2.4 eV on Ni)", "starting_structure": "a calculated one, made by putting other elements into a structure from the Materials Project or the Crystallography Open Database and relaxing it with the learned potential PET-OMat"}, "values": {"electron_mass_mₑ": 41, "electron_masses_by_direction_mₑ": {"in the ab plane": 27, "along c": "over 50"}, "electron_density_of_states_mass_mₑ": 22, "effective_density_of_conduction_states_at_300_K_per_cm3": 2.5e+21, "distance_to_the_next_conduction_band_of_its_spin_eV": 1.45, "hole_mass_mₑ": 1.9, "hole_masses_by_direction_mₑ": {"in the ab plane": "over 50", "along c": 0.63}, "hole_density_of_states_mass_mₑ": 10, "effective_density_of_valence_states_at_300_K_per_cm3": 8.2e+20, "distance_to_the_next_valence_band_of_its_spin_eV": 0.58}, "ground_state": {"method": "r²SCAN+U", "program": "dft", "energy_above_hull_meV_per_atom": 1, "magnetic_order": "antiferromagnetic"}, "notes_on_the_results": {"notes": ["Electrons: 27.4 mₑ in the ab plane and 21000 along c, with a harmonic mean of 41.1. Their density-of-states mass, with all bands and valleys, is 21.6 mₑ. At the edge's own wavevector, the next band of its spin lies 1.49 eV higher. Among the states within 0.1 eV of the edge, that vertical distance falls to about 1.45 eV.", "Holes: 260 mₑ in the ab plane and 0.63 along c, with a harmonic mean of 1.88. Their density-of-states mass, with all bands and valleys, is 10.2 mₑ. At the edge's own wavevector, the next band of its spin lies 0.75 eV lower. Among the states within 0.1 eV of the edge, that vertical distance falls to about 0.58 eV.", "The gap of these bands, 1.88 eV, is well under HSE06's, 3.67, but HSE06 can overstate the gaps of such compounds, so either may be the nearer.", "The magnetic cell is twice as large as the crystal's primitive cell. That folds the bands, so the next band can be the same one, brought from another wavevector."], "on_the_method": {"known_error": "We have no test on magnets or on bands as narrow as its electrons', whose masses depend strongly on the functional and the U, and whose real carriers often hop as small polarons."}}, "run_times": {"this_property": ["r²SCAN+U single point with band energies, 5 runs (16 atoms, 192 k-points, spin-polarised): from 19 s (bands at 27 k-points) to 49 s (bands at 320 k-points) on 16 vCPUs (AMD EPYC), summing to 2.7 min.", "BoltzTraP2, band interpolation and Boltzmann transport (16 atoms, 4 bands, 405 irreducible k-points): 4 s on 4 vCPUs (Intel Xeon).", "Together these used 44 vCPU-minutes."]}}